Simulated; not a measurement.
{"fragment": "Rh(acac)3", "formula": "RhC15H21O6", "covered_by": "Al*, 10 in the cell, or 5.6 a nm²", "abbreviations": {"acac": "acetylacetonate, C5H7O2"}, "face": "Rh(211)", "about": "Part of a network of reactions for the thermal atomic layer deposition of Rh on itself. The slab was cut from the crystal at rev-vdW-DF2's lattice (a = 3.811 Å), and is 8.4 Å thick, with its lowest 50% of atoms held. It has (111) terraces three atoms wide, between (100) steps. In rev-vdW-DF2's tests of this slab with Cl, CO and an adatom, a finer k-mesh than the energies' moved an energy of adsorption by up to 0.02 eV (1.3%), a wider cell (where the site was the same) by 0.006 eV (0.4%), and more held layers by 0.03 eV (1.7%), where the percentages are of those energies' mean size. The clean slab has no moment in rev-vdW-DF2, but r²SCAN+rVV10 has a magnetic state that is 2 meV an atom lower, which isn't used.", "method": "Plane-wave PAW DFT in our DFT code. rev-vdW-DF2 made the structures and vibrations, from starts that learned potentials proposed, and r²SCAN+rVV10, optB88-vdW and RPBE are single points on those structures. optB88-vdW is close kin to rev-vdW-DF2, so their agreement shows little. RPBE has no dispersion, so it binds large fragments too weakly, to the slab and to each other. A star marks what is adsorbed. Energies are electronic, with no zero-point energy unless they say so. PET-MAD ran with D3 dispersion. The slab is Rh120, with its lowest 60 atoms held, in a cell of 1.78 nm² by 30 Å, with a dipole correction. Its k-mesh is 2×2 shifted for structures and 2×2 shifted for energies, which are extrapolated from a Gaussian smearing of 0.2 eV. Each energy had a search for lower electronic states. rev-vdW-DF2's also tested for a magnet, and the other methods have spin only where it found one. In a bond or a structure the slab's atoms are marked (s) and the layer's (l), and z is from the slab's highest atom under the layer alone. Atoms count as bonded within 1.22 times the sum of their covalent radii plus 0.1 Å, and hollows of different stacking aren't told apart. Wavenumbers are with the slab held still, so by the reduced mass the stretch of a bond to one of its atoms is too low, by up to about half where that atom is much the lighter. The layer is held still too, so the stretch of a heavy atom's bond to one of its light atoms can be several times too low. The layer serves as the surface. Its atoms stay near their places in the lowest arrangement found in which all touch the slab, and none of the slab's moves by over about 1.8 Å. Each energy is taken against that layer alone. Whatever the equation names is added to the whole layer. Whether such a layer would form, or last at a process's temperature, isn't tested here.", "the_layer_alone_in_rev-vdW-DF2": {"copies_by_their_bonds": {"Al to 5 Rh": 10}, "contacts_of_bonding_length_between_copies": {"Al–Al": 10}}, "known_errors": ["Against 9 binding energies of H, O and small molecules on Ru, Rh and Ir, derived from measurements, the mean absolute error was 0.33 eV (29% of the mean size) in rev-vdW-DF2, 0.49 (43%) in r²SCAN+rVV10, 0.33 (29%) in optB88-vdW and 0.29 (25%) in RPBE. In rev-vdW-DF2, all of them were too strong. RPBE's error is mostly that of NH₃ and two alkanes, which it binds too weakly or not at all. In rev-vdW-DF2, 7 differences between them of over 0.2 eV (0.61 on average) were 25% off, and 100% had the right sign. So rev-vdW-DF2 missed our pass mark (0.2 eV and 25%, with differences under 50% off and 85% right in sign). Trends between faces are barely tested. No measured case had a halogen, a precursor or a large ligand, or was on Mo or a compound.", "In all 26 whole reactions that were checked against tabulated enthalpies (of metal halides, carbonyls and RuO₄), all four methods put the way from the gaseous precursor to the film too far uphill, by a mean 1.6 to 1.9 eV a molecule (47% to 57% of the mean size). Their spread doesn't show this error, and how it's shared among the steps is unknown.", "That check is of clean faces. Among spectators only two values were checked, water's binding among O on Ru and CO's barrier to burning among O on Rh (with 0.44 of a layer, against the measured 0.5), and the mean absolute error was 0.18 eV (20% of the mean size) in rev-vdW-DF2, 0.33 (37%) in r²SCAN+rVV10, 0.18 (21%) in optB88-vdW and 0.27 (30%) in RPBE. These are too few for a pass.", "A lower arrangement may exist. A fragment that is no step's reactant has seldom had such a start.", "Of 161 random states and tops on covered faces, a search twice as long from another seed found one lower by over 0.1 eV for 29 (18%), by 1.12 eV at most, and only a higher one for 25. It found one for 1 of the 2 that had none.", "In 14 random cases with no spin in the narrower cells, VASP's r²SCAN+rVV10 gave the saddles' heights over their two ends within 0.008 eV of this program's on average (1.0% of their mean size), and 0.04 eV at worst."], "search": "The learned potential PET-MAD relaxed 112 starts, and then 96 changes to the lowest. The starts brought the free molecule down onto the layer, so a lower form may lie behind a barrier. Another learned potential relaxed the lowest again, with more starts. DFT relaxed 4 of the proposed structures.", "reaction": "Rh(acac)3(g) → Rh(acac)3*", "its_energy_eV": {"covered": {"rev-vdW-DF2": -2.95, "r²SCAN+rVV10": -3.68, "optB88-vdW": -3.06, "RPBE": 0.25, "range": "3.93 eV, 158% of their mean size (0.73 eV without RPBE)", "signs": "differ, but only by RPBE's"}, "clean": {"rev-vdW-DF2": -2.83, "r²SCAN+rVV10": -3.49, "optB88-vdW": -2.98, "RPBE": 0.02}}, "rise_from_the_clean_face_eV": {"rev-vdW-DF2": -0.13, "r²SCAN+rVV10": -0.2, "optB88-vdW": -0.08, "RPBE": 0.23, "range": "0.43 eV, 269% of their mean size (0.12 eV without RPBE)", "signs": "differ, but only by RPBE's"}, "in_rev-vdW-DF2": {"bonded": "C to 1 Rh (×2); O to 1 Al (×2); C to 3 Rh; H to 1 Rh", "bonded_on_the_clean_face": "C to 1 Rh (×3); O to 1 Rh", "bonds_to_the_slab_Å": {"C20–Rh(s)": [2.15], "O21–Al(l)": [1.83], "C22–Rh(s)": [2.34, 2.49, 2.51], "H23–Rh(s)": [2.0], "C24–Rh(s)": [2.15], "O29–Al(l)": [1.83]}, "own_bonds_Å": {"C2–C6": 1.51, "Rh1–O7": 2.02, "C6–O7": 1.28, "C6–C8": 1.4, "C8–C10": 1.41, "C10–C11": 1.51, "Rh1–O15": 2.0, "C10–O15": 1.28, "C16–C20": 1.51, "Rh1–O21": 2.08, "C20–O21": 1.44, "C20–C22": 1.46, "C22–C24": 1.46, "C24–C25": 1.51, "Rh1–O29": 2.09, "C24–O29": 1.44, "C30–C34": 1.5, "Rh1–O35": 2.0, "C34–O35": 1.29, "C34–C36": 1.41, "C36–C38": 1.4, "C38–C39": 1.51, "Rh1–O43": 1.99, "C38–O43": 1.29}, "bader_charge_e": -1.28, "bader_charges_e": {"Rh1": 1.37, "C2": 0.02, "C6": 0.74, "O7": -1.07, "C8": -0.05, "C10": 0.74, "C11": 0.02, "O15": -1.04, "C16": 0.01, "C20": 0.36, "O21": -1.21, "C22": -0.14, "C24": 0.36, "C25": 0.01, "O29": -1.21, "C30": -0.01, "C34": 0.73, "O35": -1.06, "C36": -0.05, "C38": 0.73, "C39": 0.03, "O43": -1.04}, "work_function_eV": {"the_layer_alone": 4.77, "with_it": 3.6}, "structure_Å": "Rh1 0.00 0.00 3.71; C2 3.79 0.46 5.64; H3 4.46 0.24 4.79; H4 3.75 1.56 5.73; H5 4.22 0.03 6.56; C6 2.41 -0.07 5.34; O7 1.88 0.44 4.30; C8 1.85 -1.06 6.17; H9 2.46 -1.39 7.01; C10 0.61 -1.68 5.99; C11 0.19 -2.79 6.93; H12 -0.80 -2.56 7.35; H13 0.09 -3.73 6.36; H14 0.91 -2.94 7.74; O15 -0.26 -1.42 5.09; C16 2.00 2.81 2.39; H17 1.38 3.69 2.18; H18 1.99 2.61 3.47; H19 3.05 3.04 2.11; C20 1.47 1.60 1.66; O21 0.14 1.34 2.13; C22 2.35 0.43 1.54; H23 3.39 0.64 1.92; C24 1.97 -0.98 1.68; C25 2.92 -1.90 2.41; H26 3.99 -1.68 2.16; H27 2.81 -1.77 3.50; H28 2.72 -2.95 2.17; O29 0.64 -1.24 2.15; C30 -4.19 -0.54 3.23; H31 -4.11 -1.63 3.10; H32 -5.02 -0.29 3.90; H33 -4.39 -0.11 2.23; C34 -2.89 0.01 3.73; O35 -1.85 -0.46 3.13; C36 -2.88 1.00 4.73; H37 -3.86 1.32 5.08; C38 -1.77 1.63 5.30; C39 -1.97 2.74 6.30; H40 -1.34 2.56 7.18; H41 -3.02 2.84 6.59; H42 -1.63 3.69 5.84; O43 -0.53 1.36 5.07; Rh(s) 1.55 1.69 -0.49; Al(l) -0.87 1.18 0.61; Rh(s) 2.10 -1.03 -0.46; Rh(s) 4.12 0.79 0.05; Al(l) -0.33 -1.52 0.63"}, "run_times": ["a search for a fragment's layers with the learned potential PET-MAD (160 atoms): 5,094 s on 16 vCPUs (Intel Xeon).", "anneals by molecular dynamics, and relaxations with a learned potential, and not DFT (130 atoms): 38 s on one shared H100.", "relaxations with a learned potential, and not DFT, 2 runs (130 to 173 atoms): 1 to 55 s each on one shared H100.", "rev-vdW-DF2 relaxation of a slab in our DFT code, 7 runs (130 to 173 atoms): 169 to 2,364 s each on 16 vCPUs (AMD EPYC, Intel Xeon).", "rev-vdW-DF2 single point on a slab in our DFT code, with a search for lower electronic states, 4 runs (130 to 173 atoms): 131 to 1,290 s each on 16 vCPUs (AMD EPYC, Intel Xeon).", "a search for a fragment's poses with the learned potential PET-MAD (173 atoms): 3,372 s on 16 vCPUs (Intel Xeon).", "r²SCAN+rVV10 single point on a slab in our DFT code, with a search for lower electronic states, 2 runs (130 to 173 atoms): 455 to 1,059 s each on 16 vCPUs (Intel Xeon).", "optB88-vdW single point on a slab in our DFT code, with a search for lower electronic states, 2 runs (130 to 173 atoms): 137 to 155 s each on 16 vCPUs (AMD EPYC, Intel Xeon).", "RPBE single point on a slab in our DFT code, with a search for lower electronic states, 2 runs (130 to 173 atoms): 109 to 152 s each on 16 vCPUs (AMD EPYC, Intel Xeon).", "rev-vdW-DF2 force constants of an adsorbate by finite differences in our DFT code, 8 runs (173 atoms): 1,979 to 5,782 s each on 16 vCPUs (AMD EPYC, Intel Xeon)."]}